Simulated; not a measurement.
{"title": "F₂ breaking the Si–Ge back bond of (*Ge)₂SiF₂, on Si(100)-(2×1), with one F on each dimer atom (after 1 F₂)", "sort": "cleavage of a back bond", "process": "chemical etching, by neutral molecules or atoms in a vacuum, with no ions, light or solvent", "equation": "(*Ge)₂SiF₂ + F₂(g) → (*Ge)SiF₃ + *GeF", "notation": "A star marks an atom that is bound to the rest of the solid, a dot a dangling bond, and (g) one molecule or atom in the gas.", "surface": "Si(100)-(2×1), with one F on each dimer atom. Ge took the place of two of the Si atoms that bind the reacting atom to the solid. The surface had already been through (*Ge)₂(*SiF)SiF + F₂(g) → (*Ge)₂SiF₂ + *SiF₂. Each earlier step gave the lowest such product that a search found, whatever its barrier.", "molecules": ["F₂, fluorine"], "series": [{"series": "A molecule breaks one of a surface atom's bonds (the proton's relay: none; the surface: Si(100)-(2×1), with one F on each dimer atom; the site: 1; the bond: to *Ge (a back bond); the atom's end groups: F₂; the atom's bonds to the solid: 2; the earlier steps: 1 × F₂; the atom's replaced neighbours: 2 Ge)", "what_changes": "the etchant", "here": "F₂"}, {"series": "A molecule breaks one of a surface atom's bonds (the etchant: F₂; the proton's relay: none; the surface: Si(100)-(2×1), with one F on each dimer atom; the site: 1; the atom's end groups: F₂; the atom's bonds to the solid: 2; the earlier steps: 1 × F₂; the kind of bond: one to the solid)", "what_changes": "the atom's replaced neighbours, and where an atom has unlike bonds the one that breaks", "here": "2 Ge, bond to *Ge (a back bond)"}, {"series": "A molecule breaks one of a surface atom's bonds (the etchant: F₂; the proton's relay: none; the surface: Si(100)-(2×1), with one F on each dimer atom; the site: 1; the atom's end groups at first: F; the atom's replaced neighbours: 2 Ge; the kind of bond: one to the solid; the earlier steps' gas: F₂)", "what_changes": "the number of earlier steps on that atom, and where an atom has unlike bonds the one that breaks", "here": "1, (*Ge)₂SiF₂, bond to *Ge (a back bond)"}, {"series": "A molecule breaks one of a surface atom's bonds (the etchant: X₂; the proton's relay: none; the surface: Si(100)-(2×1), with one X on each dimer atom; the site: 1; the bond: to *Ge (a back bond); the atom's end groups: X₂; the atom's bonds to the solid: 2; the earlier steps: 1 × X₂; the atom's replaced neighbours: 2 Ge)", "what_changes": "the halogen X", "here": "F"}], "method": {"slab": "The slab was cut from the bulk crystal, with 7 atomic layers and an H-capped back. The lowest 2 layers and their H are held. For this record DFT relaxed all but the 32 held atoms of the slab's 82 (Ge₂Si₅₄H₁₆F₁₀), in a periodic cell of 10.87 by 10.87 Å at 90° (1.18 nm²) that is 27.5 Å high.", "dft": "Plane-wave PAW DFT, with a cutoff of 570 eV (around which the plane waves fade out), a 2×2 mesh of k-points shifted from Γ by 0.5 and 0.5 of a step, Gaussian smearing of 0.01 eV and a dipole correction. Each gas is one molecule in a box, at the same cutoff. Structures were converged on r²SCAN+rVV10's own forces, to 0.03 eV/Å unless a doubt says otherwise, by our optimiser, in which a learned potential only chooses the next point. Each energy is then a single point with a search for lower electronic states, magnetic ones included. The values in HSE06-D3(BJ), rev-vdW-DF2, RPBE and ωB97M-V are such single points on r²SCAN+rVV10's structures, and not those methods' own minima or saddles. RPBE has no dispersion term, so can put a state that dispersion binds, as it does a large adsorbed molecule, far too high.", "search": "Paths were searched with the potential PET-MAD (PET-MAD-S 1.6, learned from r²SCAN without spin), with D3(BJ) added. From 2 choices of reacting atoms it relaxed 80 poses with the bonds half made, tried to climb from 16 of them to saddles, and drove the bonds from 26 other starts, and found 1 path. One of the lowest paths was then tried in DFT. A path, or another reaction altogether, may exist. Beside those counts, a second search from 40 new starts, with another learned potential, offered DFT no further path. Paths that begin after some other reaction were refused. That was so for 19 of the first search's tries, so another reaction may come first. Products with no other broken bond were also sought from every side of the bond. A further try sought open lines along which to lead the etchant to the bond, but none looked promising in PET-MAD, so DFT followed none.", "zero_point_terms": "They are harmonic, from the vibrations of 12 atoms at and around the reacting bonds, with all the others held.", "warnings": "The optimiser's points go through the program's interface for dynamics, which can warn of a trajectory's energy whenever the search jumps to an unrelated structure. A real change of electronic state at a given structure shows against its single point, and is then listed as a doubt."}, "known_errors": ["Where 17 saddles from the same search were set against experiments, mostly for small molecules on silicon and metals, r²SCAN+rVV10's energy from the gas was off by 0.38 eV on average (70% of their mean size), and too low in 16. Against seven measured activation energies of eliminations from silanes, halodisilanes and germanes in the gas, r²SCAN+rVV10 with zero-point terms was off by 0.18 eV on average (8%), and missed our mark on the changes between like reactions (0.28 eV off, or about 100% of their mean size). On those molecules ωB97M-V (7%) and CCSD(T) (5%) met our marks. The highest step of one atom's removal didn't predict the measured activation energies of eight whole etches of Si and SiO₂, and missed our mark. Three of those, all by halogens or their atoms, had a stage for which no path to a stable product was found, and the other five were off by 0.8 eV on average (about 80%).", "In a random 44 steps with a whole barrier, a harder search from another seed moved that by a mean 0.04 eV (3%), and lowered no highest saddle by over 0.05 eV, but in two it found only a barrier 0.3 or 0.5 eV (5 or 48%) higher. Of eight with a partial or stray path, it lowered one by 1.05 eV (75% of those barriers' mean). Of 11 with no barrier, it gave a saddle in one. ", "Energies are electronic ones, extrapolated to no smearing, with no zero-point, thermal or entropy terms and no spin–orbit coupling. They hold for this slab and coverage, and the slab's size wasn't varied for this case.", "A surface that earlier steps prepared may not be in its lowest form. "], "doubts": ["In this step both of the molecule's halves form new bonds. A step in which one atom is taken and the rest escapes as a radical wasn't searched, and may be easier."], "reacting_bonds": {"mechanism_searched": "The reacting Si atom gains F, and the Ge atom from which it parts gains F.", "where_the_product's_search_began": "directly", "bonds_to_form": ["Si49–F83", "Ge48–F84"], "bonds_to_break": ["F83–F84", "Si49–Ge48"]}, "outcome": "No path for this step was found, so the barrier is unknown. The search ended thus: “A fragment took another site first.” The product is the lowest that a separate search with the potential found, relaxed by DFT.", "values": [{"quantity": "barrier", "definition": "No path was found.", "eV": null}, {"quantity": "adsorption energy", "definition": "The energy of the adsorbed complex less that of the reactants apart. It's negative where the gas binds, before it reacts. Only places near the reacting sites were searched.", "eV": {"r²SCAN+rVV10": -0.18, "HSE06-D3(BJ)": -0.03, "rev-vdW-DF2": -0.1, "RPBE": 0.17}, "agreement": "The slab's 3 methods with dispersion agree on the sign, and span 0.15 eV, or 83% of r²SCAN+rVV10's value. RPBE, without dispersion, has the opposite sign to r²SCAN+rVV10.", "zero_point_term_to_add_eV": {"r²SCAN+rVV10": 0.02}}, {"quantity": "reaction energy", "definition": "The energy of the surface after the step less that of the reactants apart. It's negative where the step releases energy.", "eV": {"r²SCAN+rVV10": -7.24, "HSE06-D3(BJ)": -6.91, "rev-vdW-DF2": -6.82, "RPBE": -6.16, "ωB97M-V": -7.29}, "agreement": "The slab's 4 methods with dispersion agree on the sign, and span 0.47 eV, or 6% of r²SCAN+rVV10's value. RPBE, without dispersion, has the same sign as r²SCAN+rVV10.", "zero_point_term_to_add_eV": {"r²SCAN+rVV10": 0.07}}], "states": {"about": "All of these are r²SCAN+rVV10's, unless a key names another method. An atom's number is its place in the cell, and a bonded neighbour is any atom within about 1.3 times the sum of the covalent radii, which at a saddle can be a mere contact. Energies count from the surface before the step, with any arriving gas far away. Bader's charges are left out where their basins were doubtful, and on a slab with covalent bonds between like atoms, where their signs can mislead. Löwdin's are on another scale, and are too positive by the electrons that their orbitals miss, as their mean shows. A slab's gap and edges are those of the whole thin slab at its k-points, surface states and underside included, so they aren't the material's own. Those points omit Γ, so they can overstate even the slab's gap, and serve only to compare states. Where a molecule has no bound empty level, its LUMO is a state of its box. The dipole is the whole cell's, and is positive where its positive end is on top.", "in_order": [{"state": "the surface before the step", "is": "a minimum", "lengths_Å": {"Si49–Ge48": 2.37}, "bonded_neighbours_Å": {"Ge48": "Si49 2.37, Si56 2.39, Si36 2.39, Si33 2.41", "Si49": "F81 1.58, F73 1.60, Ge48 2.37, Ge41 2.37"}, "loewdin_charges_e": {"Ge48": -0.21, "Si49": 1.3, "mean of all atoms": 0.04}, "gap_eV": {"r²SCAN+rVV10": 1.45, "HSE06-D3(BJ)": 1.9}, "band_edges_from_the_vacuum_eV": {"r²SCAN+rVV10": {"highest_filled": -6.67, "lowest_empty": -5.22}, "HSE06-D3(BJ)": {"highest_filled": -7.05, "lowest_empty": -5.15}}, "dipole_e_Å": -1.0}, {"state": "the arriving gas", "is": "a molecule of F₂", "lengths_Å": {"F83–F84": 1.4}, "bonded_neighbours_Å": {"F83": "F84 1.40", "F84": "F83 1.40"}, "loewdin_charges_e": {"F83": 0.02, "F84": 0.02, "mean of all atoms": 0.02}, "homo_lumo_gap_eV": {"r²SCAN+rVV10": 4.73, "HSE06-D3(BJ)": 7.19}}, {"state": "the adsorbed complex", "is": "a minimum off the path, the lowest that was found with the gas whole, which may lie at another site", "energy_eV": -0.18, "lengths_Å": {"F83–F84": 1.4, "F84–F77": 2.44, "F83–Si49": 3.17}, "bonded_neighbours_Å": {"Si49": "F81 1.58, F73 1.60, Ge41 2.36, Ge48 2.38", "F77": "Si53 1.60", "F83": "F84 1.40", "F84": "F83 1.40"}, "loewdin_charges_e": {"Si49": 1.29, "F77": -0.45, "F83": 0.02, "F84": 0.02, "mean of all atoms": 0.04}, "gap_eV": {"r²SCAN+rVV10": 1.07, "HSE06-D3(BJ)": 1.9}, "dipole_e_Å": -0.99}, {"state": "the surface after the step", "is": "a minimum", "energy_eV": -7.24, "lengths_Å": {"Si49–F83": 1.57, "Ge48–F84": 1.84, "F83–F84": 2.58, "Si49–Ge48": 3.61}, "bonded_neighbours_Å": {"Ge48": "F84 1.84, Si36 2.37, Si56 2.37, Si33 2.41", "Si49": "F83 1.57, F73 1.60, F81 1.60, F84 2.25, Ge41 2.37", "F83": "Si49 1.57", "F84": "Ge48 1.84, Si49 2.25"}, "loewdin_charges_e": {"Ge48": 0.4, "Si49": 1.72, "F83": -0.45, "F84": -0.47, "mean of all atoms": 0.04}, "gap_eV": {"r²SCAN+rVV10": 1.63, "HSE06-D3(BJ)": 2.08}, "band_edges_from_the_vacuum_eV": {"r²SCAN+rVV10": {"highest_filled": -6.9, "lowest_empty": -5.28}, "HSE06-D3(BJ)": {"highest_filled": -7.29, "lowest_empty": -5.21}}, "dipole_e_Å": -1.11, "other_bonds_since_the_reactants": "Si49–F84 formed"}]}, "structures": {"about": "Positions in Å of the reacting groups and the atoms that hold them, with the vacuum along +z. The minima and saddles are r²SCAN+rVV10's. The slab is periodic in its plane, so two bonded atoms may be printed a cell apart.", "the surface before the step": "Si33 -0.03 5.44 12.43; Si36 2.76 2.74 12.30; Ge41 4.14 6.79 13.77; Ge48 1.36 4.01 13.77; Si49 2.56 5.59 15.07; Si56 0.47 2.16 14.98; F73 1.47 6.69 15.46; F81 3.09 5.06 16.45", "the surface after the step": "Si33 0.00 5.49 12.45; Si36 2.75 2.64 12.20; Ge41 4.14 6.87 13.80; Ge48 1.32 3.86 13.65; Si49 2.75 6.48 15.67; Si56 0.46 2.12 15.01; F73 1.19 6.22 15.46; F81 2.72 8.00 16.17; F83 3.29 5.66 16.90; F84 2.71 4.46 14.69"}, "run_times": ["r²SCAN+rVV10 relaxation, with the learned potential PET-MAD choosing the steps, 11 runs (80 to 84 atoms): 37 to 173 s each on 16 vCPUs (AMD EPYC, Intel Xeon).", "r²SCAN+rVV10 single point, with a search for lower electronic states, 14 runs (80 to 84 atoms): 60 to 267 s each on 16 vCPUs (AMD EPYC, Intel Xeon).", "search for the lowest product with the learned potential PET-MAD and D3(BJ), 2 runs (82 to 84 atoms): 208 to 226 s each on 16 vCPUs (AMD EPYC).", "r²SCAN+rVV10 relaxation of a molecule in the DFT code, with the learned potential PET-MAD choosing the steps (2 atoms): 16 s on 8 vCPUs (AMD EPYC).", "r²SCAN+rVV10 single point of a molecule in the DFT code, with a search for lower electronic states (2 atoms): 18 s on 8 vCPUs (AMD EPYC).", "relaxations with the learned potential PET-MAD and D3(BJ) (82 atoms): 181 s on 8 vCPUs (AMD EPYC).", "search for the step's paths with the learned potential PET-MAD and D3(BJ), 2 runs (84 atoms): 498 to 3,117 s each on 16 vCPUs (Intel Xeon).", "starts for a second search with the learned potential PET-MAD and D3(BJ), 2 runs (84 atoms): 192 to 337 s each on 8 vCPUs (AMD EPYC, Intel Xeon).", "searches for saddles and their ends with a learned potential, and not DFT, 2 runs (84 atoms): 165 to 186 s each on one shared H100.", "r²SCAN+rVV10 search for saddles and their ends in the DFT code, with the learned potential PET-MAD choosing the steps, 2 runs (84 atoms): 1,989 to 6,425 s each on 16 vCPUs (Intel Xeon).", "rev-vdW-DF2 single point of a molecule in the DFT code, with a search for lower electronic states (2 atoms): 8 s on 8 vCPUs (AMD EPYC).", "RPBE single point of a molecule in the DFT code, with a search for lower electronic states (2 atoms): 5 s on 8 vCPUs (AMD EPYC).", "HSE06-D3(BJ) single point of a molecule in the DFT code, with a search for lower electronic states (2 atoms): 14 s on 8 vCPUs (AMD EPYC).", "ωB97M-V single point of a molecule in the DFT code, with a search for lower electronic states (2 atoms): 33 s on 8 vCPUs (AMD EPYC).", "rev-vdW-DF2 single point, with a search for lower electronic states, 3 runs (82 to 84 atoms): 71 to 109 s each on 16 vCPUs (AMD EPYC, Intel Xeon).", "RPBE single point, with a search for lower electronic states, 3 runs (82 to 84 atoms): 49 to 118 s each on 16 vCPUs (AMD EPYC, Intel Xeon).", "HSE06-D3(BJ) single point, with a search for lower electronic states, 3 runs (82 to 84 atoms): 14 to 15 s each on one H200.", "ωB97M-V single point, with a search for lower electronic states, 2 runs (82 to 84 atoms): 38 to 46 s each on one H200.", "r²SCAN+rVV10 force constants by finite differences in the DFT code, 7 runs (82 to 84 atoms): 740 to 1,266 s each on 16 vCPUs (AMD EPYC 9755, Intel Xeon 6975P-C).", "r²SCAN+rVV10 force constants by finite differences in the DFT code (2 atoms): 20 s on 8 vCPUs (AMD EPYC).", "rev-vdW-DF2 single points on 3 structures in the DFT code, with a search for lower electronic states (84 atoms): 339 s on 16 vCPUs (Intel Xeon).", "RPBE single points on 3 structures in the DFT code, with a search for lower electronic states (84 atoms): 179 s on 16 vCPUs (AMD EPYC).", "HSE06-D3(BJ) single points on 3 structures in the DFT code, with a search for lower electronic states (84 atoms): 41 s on one H200.", "search for open lines to the bond with the learned potential PET-MAD and D3(BJ) (84 atoms): 373 s on 16 vCPUs (Intel Xeon).", "search for an intact product with the learned potential PET-MAD and D3(BJ) (84 atoms): 420 s on 16 vCPUs (AMD EPYC)."]}